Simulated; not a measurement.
{"material": "amorphous SiO₂/largely crystalline HfO₂ with an oxide layer of 75% La and 25% Lu", "family": "dipole layers between amorphous silica and largely crystalline hafnia", "design": {"dopant": "Lu", "codopant": "La", "share": 75}, "added_cations_1e14_per_cm2": {"La": 5.44, "Lu": 1.81}, "method": "Learned potentials made this structure. NEP89 quenched the two films, and PET-MAD relaxed them, and then, with every mass set to 25 u, melted the middle of the stack at 5000 K, held it at 3200 K for 4.5 ps, cooled it to 1400 K in 9 ps and then to 100 K, and relaxed it. r²SCAN at 500 eV (PAW, Γ point, dipole correction) then relaxed it for up to 12 steps, towards 0.12 eV/Å. Atoms tagged 0 stayed where the potentials put them, and those tagged 2 moved as one body. The undoped stacks' and crystalline oxides' values were calculated beforehand in the DFT code, with the same PAW files. A threshold shift is the vacuum step of a blank, which is the same stack with a layer of HfO₂, less this stack's.", "check_against_measurements": "This method missed its check: for six elements, differences between mean shifts were 0.32 V off, where 0.25 was allowed and predicting no change gives 0.44. That supports a large change's direction, and not its size. The other quantities are unchecked. No measured shift was compared for Lu.", "limits": "There is no silicon channel, gate metal or fixed charge, and the layer was put at the interface by hand. The potentials have no explicit long-range electrostatics. PET-MAD's energies favour large dipoles more than r²SCAN's do, so it probably exaggerates differences between layers. The slab's free faces can set its gap. The melt's height is fixed by an assumed volume for each oxide, which the added thickness mostly repeats.", "note": "This is one small glass. Its step scatters from glass to glass by 0.6 to 1.2 V, depending on the layer, so only the mean of many is a prediction. A state's shares are as the DFT code divides it among the atoms, and another division would give other shares.", "zero_of_the_shifts": "The blank only adds HfO₂ to HfO₂, which should shift nothing, yet its vacuum step lies 0.26 ± 0.05 V from that of the stack with no layer, for an unknown cause. So the zero of these shifts is unsure by about that much, and those from the blank were mostly more negative than the measured ones.", "threshold_shift_of_all_cells_V": {"mean": -0.518, "standard_error": 0.065, "cells": 128, "mean_from_the_stack_with_no_layer": -0.254}, "r2SCAN": {"vacuum_step_hafnia_less_silica_eV": -0.748, "slab_gap_eV": 4.141, "highest_filled_state_shares": {"Si": 0.01, "O": 0.9, "Hf": 0.02, "La": 0.02, "Lu": 0.06}, "lowest_empty_state_shares": {"Si": 0.07, "O": 0.51, "Hf": 0.11, "La": 0.3, "Lu": 0.01}, "threshold_shift_V": -1.047, "largest_force_left_eV_per_angstrom": 0.066, "dopants": {"La": {"effective_coordination_number": 5.06, "oxygen_bond_angstrom": 2.42, "share_of_its_oxygens_on_Si": 0.4, "share_of_its_oxygens_on_Hf": 0.6}, "Lu": {"effective_coordination_number": 5.61, "oxygen_bond_angstrom": 2.226, "share_of_its_oxygens_on_Si": 0.33, "share_of_its_oxygens_on_Hf": 0.67}}, "Si_O_Si_bridges": 43, "oxygens_on_one_Si": 10, "O_O_bonds": 0}, "structure_from_the_learned_potentials": {"cell_angstrom": [10.5, 10.5, 29.0], "elements": "Si O O Si O O Si O O O O O O O O O O O Si Si O Si O O O O Si Si O O Si O O Si Si O Si O Si Si O O O O Si Si O O O O O O O Si Si O O O Si Si Si O O Si O O O Si O O O Si O O O O Hf O O O O Hf O O O O Hf O O O O O O Hf O Hf O O Hf O O O O Hf Hf Hf Hf Hf O Hf Hf Hf Hf O Hf Hf Hf O Hf O O O O Hf O Hf O O O O O O O O O O Hf O O Hf O Hf O O La O O La O La O O O O O Lu O O La La O O La Lu", "tags": "00100110100011011001000010011011101100100111100001101101110010010111010111121121111211222212122221221222112121112122112211122111221212221122211211111111111111111111", "positions_angstrom": [[9.808, 4.388, 5.984], [6.827, 3.411, 7.778], [9.053, 6.584, 11.992], [0.954, 9.727, 6.432], [6.502, 7.398, 5.436], [5.058, 6.936, 9.769], [3.072, 4.554, 9.216], [2.878, 5.903, 8.34], [8.535, 7.603, 9.766], [0.759, 0.532, 5.446], [5.803, 4.938, 5.988], [9.678, 7.114, 7.44], [6.506, 2.758, 15.013], [4.249, 0.809, 11.437], [9.866, 4.404, 7.599], [2.935, 8.216, 9.35], [9.44, 1.456, 11.891], [4.779, 7.23, 7.273], [6.358, 0.833, 6.42], [8.626, 0.228, 11.154], [8.28, 4.0, 5.59], [10.03, 7.358, 5.876], [0.396, 3.266, 5.492], [7.738, 0.859, 7.318], [6.231, 4.616, 10.101], [0.888, 8.255, 5.75], [6.811, 3.658, 6.182], [9.78, 6.949, 10.617], [2.162, 9.815, 11.247], [4.859, 0.7, 7.136], [0.046, 4.258, 9.08], [2.708, 7.356, 12.004], [5.93, 2.357, 12.614], [3.263, 0.778, 7.57], [5.832, 3.469, 9.038], [3.696, 4.946, 10.694], [3.914, 7.117, 8.616], [10.159, 9.804, 7.454], [5.749, 1.417, 11.288], [6.037, 6.415, 6.631], [4.265, 3.652, 8.597], [7.983, 7.285, 14.29], [5.953, 2.088, 9.854], [1.638, 3.867, 9.092], [5.199, 5.682, 10.79], [0.844, 1.93, 6.297], [7.196, 6.24, 7.79], [6.655, 10.052, 5.439], [10.175, 5.834, 5.31], [1.626, 1.787, 11.17], [10.322, 5.666, 9.821], [2.39, 1.992, 6.86], [0.538, 7.96, 10.674], [2.766, 0.729, 10.734], [7.415, 8.677, 5.833], [8.919, 9.456, 12.082], [10.004, 3.138, 10.122], [3.099, 0.868, 9.167], [9.21, 0.554, 7.966], [8.287, 7.394, 8.208], [0.174, 2.52, 11.494], [6.299, 2.237, 5.575], [8.869, 8.301, 5.189], [2.137, 8.239, 10.794], [10.222, 1.77, 7.496], [0.071, 6.877, 14.053], [6.944, 0.292, 11.312], [5.665, 1.641, 14.155], [7.6, 8.695, 7.475], [9.001, 0.322, 9.568], [2.43, 9.941, 7.1], [9.153, 6.281, 13.609], [2.212, 5.736, 15.275], [9.728, 0.438, 20.05], [7.971, 0.212, 18.01], [6.228, 8.969, 23.8], [9.854, 9.663, 17.816], [4.315, 5.29, 18.18], [2.73, 8.972, 23.802], [0.426, 8.118, 18.408], [9.689, 5.703, 19.934], [7.781, 6.53, 19.662], [4.756, 10.412, 17.926], [4.474, 6.566, 21.798], [3.064, 2.448, 19.392], [3.405, 3.284, 16.749], [4.472, 2.569, 23.374], [9.726, 6.53, 23.759], [0.976, 9.291, 21.989], [2.726, 3.717, 23.811], [6.231, 5.341, 20.228], [6.224, 1.276, 23.745], [2.683, 0.096, 20.19], [2.726, 10.406, 22.268], [0.968, 1.321, 21.789], [6.228, 10.407, 22.272], [4.472, 1.316, 21.788], [2.921, 7.752, 19.466], [9.727, 10.411, 22.275], [9.728, 8.974, 23.806], [2.668, 5.272, 20.192], [4.477, 9.289, 21.983], [7.976, 1.32, 21.792], [4.478, 7.823, 23.378], [1.138, 1.363, 19.576], [7.866, 1.511, 19.583], [0.974, 2.569, 23.379], [6.472, 9.336, 18.311], [6.221, 3.717, 23.802], [7.64, 6.915, 16.381], [4.45, 1.022, 19.623], [9.804, 4.434, 17.84], [7.979, 7.823, 23.379], [6.306, 0.007, 20.15], [6.224, 5.157, 22.278], [2.725, 5.158, 22.284], [4.432, 6.526, 19.716], [5.984, 2.341, 19.213], [0.977, 7.825, 23.384], [9.724, 1.278, 23.749], [10.477, 3.565, 16.173], [6.011, 7.79, 19.506], [4.816, 7.966, 14.121], [9.726, 5.16, 22.285], [7.98, 6.569, 21.797], [1.198, 6.801, 19.658], [0.702, 3.245, 18.895], [7.645, 5.463, 17.981], [7.977, 4.043, 21.992], [7.98, 9.292, 21.986], [8.219, 8.062, 18.272], [2.726, 6.53, 23.755], [4.076, 4.871, 13.741], [2.722, 1.275, 23.74], [0.975, 4.044, 21.997], [6.229, 6.527, 23.749], [2.597, 4.101, 18.342], [1.189, 5.618, 17.971], [4.472, 4.04, 21.986], [7.974, 2.571, 23.379], [9.724, 3.72, 23.811], [3.243, 6.745, 13.883], [2.295, 8.452, 14.962], [0.972, 6.572, 21.801], [2.366, 3.398, 14.747], [4.109, 1.516, 14.557], [5.86, 6.179, 12.152], [5.961, 3.818, 17.386], [8.489, 2.986, 18.432], [9.352, 2.592, 14.527], [0.385, 3.427, 12.783], [6.334, 5.563, 15.742], [6.24, 8.502, 16.509], [9.956, 9.012, 15.973], [0.533, 1.078, 14.441], [6.212, 4.739, 13.84], [6.211, 0.108, 14.14], [0.826, 0.458, 17.875], [6.653, 8.545, 12.841], [0.37, 9.504, 13.834], [9.477, 6.075, 16.482], [8.506, 4.801, 13.81], [4.228, 9.717, 15.595], [0.818, 7.07, 16.185]]}, "structure_after_r2SCAN": {"cell_angstrom": [10.5, 10.5, 29.0], "elements": "Si O O Si O O Si O O O O O O O O O O O Si Si O Si O O O O Si Si O O Si O O Si Si O Si O Si Si O O O O Si Si O O O O O O O Si Si O O O Si Si Si O O Si O O O Si O O O Si O O O O Hf O O O O Hf O O O O Hf O O O O O O Hf O Hf O O Hf O O O O Hf Hf Hf Hf Hf O Hf Hf Hf Hf O Hf Hf Hf O Hf O O O O Hf O Hf O O O O O O O O O O Hf O O Hf O Hf O O La O O La O La O O O O O Lu O O La La O O La Lu", "tags": "00100110100011011001000010011011101100100111100001101101110010010111010111121121111211222212122221221222112121112122112211122111221212221122211211111111111111111111", "positions_angstrom": [[9.808, 4.388, 5.984], [6.827, 3.411, 7.778], [9.034, 6.561, 11.947], [0.954, 9.727, 6.432], [6.502, 7.398, 5.436], [5.057, 6.92, 9.762], [3.07, 4.55, 9.211], [2.878, 5.903, 8.34], [8.538, 7.607, 9.757], [0.759, 0.532, 5.446], [5.803, 4.938, 5.988], [9.678, 7.114, 7.44], [6.544, 2.684, 14.963], [4.244, 0.796, 11.418], [9.866, 4.404, 7.599], [2.939, 8.23, 9.322], [9.414, 1.455, 11.857], [4.779, 7.23, 7.273], [6.358, 0.833, 6.42], [8.62, 0.208, 11.134], [8.28, 4.0, 5.59], [10.03, 7.358, 5.876], [0.396, 3.266, 5.492], [7.738, 0.859, 7.318], [6.234, 4.588, 10.093], [0.888, 8.255, 5.75], [6.811, 3.658, 6.182], [9.783, 6.944, 10.597], [2.16, 9.8, 11.233], [4.859, 0.7, 7.136], [0.05, 4.254, 9.074], [2.712, 7.322, 11.931], [5.967, 2.316, 12.564], [3.263, 0.778, 7.57], [5.826, 3.448, 9.033], [3.698, 4.931, 10.686], [3.914, 7.117, 8.616], [10.159, 9.804, 7.454], [5.753, 1.374, 11.245], [6.037, 6.415, 6.631], [4.265, 3.652, 8.597], [8.003, 7.231, 14.236], [5.945, 2.05, 9.814], [1.639, 3.861, 9.071], [5.204, 5.657, 10.773], [0.844, 1.93, 6.297], [7.196, 6.24, 7.79], [6.655, 10.052, 5.439], [10.175, 5.834, 5.31], [1.613, 1.773, 11.13], [10.337, 5.663, 9.808], [2.39, 1.992, 6.86], [0.533, 7.964, 10.635], [2.76, 0.715, 10.723], [7.415, 8.677, 5.833], [8.939, 9.435, 12.041], [9.996, 3.122, 10.089], [3.101, 0.858, 9.16], [9.21, 0.554, 7.966], [8.287, 7.394, 8.208], [0.162, 2.504, 11.46], [6.299, 2.237, 5.575], [8.869, 8.301, 5.189], [2.131, 8.232, 10.757], [10.222, 1.77, 7.496], [0.091, 6.813, 13.968], [6.94, 0.241, 11.255], [5.707, 1.577, 14.094], [7.6, 8.695, 7.475], [9.01, 0.306, 9.556], [2.43, 9.941, 7.1], [9.163, 6.225, 13.552], [2.217, 5.664, 15.199], [9.687, 0.332, 19.919], [7.929, 0.143, 17.88], [6.184, 8.88, 23.666], [9.813, 9.596, 17.736], [4.27, 5.21, 18.052], [2.686, 8.883, 23.668], [0.38, 8.056, 18.327], [9.65, 5.615, 19.807], [7.735, 6.453, 19.548], [4.725, 10.328, 17.794], [4.431, 6.477, 21.664], [3.025, 2.36, 19.255], [3.37, 3.194, 16.636], [4.429, 2.48, 23.24], [9.683, 6.441, 23.625], [0.933, 9.202, 21.855], [2.683, 3.628, 23.677], [6.192, 5.252, 20.09], [6.18, 1.187, 23.611], [2.639, 0.012, 20.056], [2.683, 10.317, 22.134], [0.925, 1.232, 21.655], [6.185, 10.318, 22.138], [4.429, 1.227, 21.654], [2.884, 7.66, 19.326], [9.684, 10.321, 22.141], [9.684, 8.885, 23.672], [2.634, 5.183, 20.065], [4.434, 9.2, 21.849], [7.933, 1.231, 21.658], [4.435, 7.734, 23.244], [1.103, 1.293, 19.455], [7.823, 1.428, 19.454], [0.93, 2.479, 23.245], [6.443, 9.257, 18.196], [6.178, 3.628, 23.668], [7.622, 6.841, 16.293], [4.402, 0.93, 19.495], [9.766, 4.373, 17.756], [7.936, 7.734, 23.245], [6.266, -0.088, 20.019], [6.181, 5.068, 22.144], [2.682, 5.069, 22.15], [4.39, 6.443, 19.589], [5.946, 2.245, 19.104], [0.934, 7.736, 23.25], [9.681, 1.189, 23.615], [10.462, 3.503, 16.097], [5.966, 7.7, 19.372], [4.802, 7.908, 14.012], [9.683, 5.071, 22.151], [7.936, 6.48, 21.663], [1.163, 6.72, 19.541], [0.663, 3.182, 18.804], [7.635, 5.388, 17.873], [7.934, 3.954, 21.858], [7.937, 9.202, 21.852], [8.19, 7.997, 18.183], [2.683, 6.44, 23.621], [4.081, 4.822, 13.625], [2.679, 1.186, 23.606], [0.932, 3.955, 21.863], [6.186, 6.438, 23.615], [2.556, 4.019, 18.218], [1.159, 5.551, 17.854], [4.428, 3.951, 21.852], [7.931, 2.482, 23.245], [9.68, 3.63, 23.677], [3.228, 6.684, 13.813], [2.291, 8.378, 14.885], [0.929, 6.482, 21.667], [2.386, 3.331, 14.619], [4.15, 1.454, 14.474], [5.896, 6.15, 12.116], [5.934, 3.757, 17.313], [8.448, 2.907, 18.312], [9.359, 2.544, 14.462], [0.386, 3.434, 12.725], [6.314, 5.5, 15.645], [6.233, 8.428, 16.393], [9.93, 8.959, 15.886], [0.583, 1.061, 14.3], [6.218, 4.66, 13.767], [6.264, 0.055, 14.067], [0.767, 0.416, 17.75], [6.675, 8.487, 12.798], [0.378, 9.464, 13.78], [9.457, 6.008, 16.37], [8.506, 4.749, 13.737], [4.223, 9.648, 15.506], [0.805, 7.0, 16.104]]}, "run_times": ["melt and quench of 2 cells with the learned potential PET-MAD, 64 runs (164 atoms): 2,238 to 6,788 s each on 4 vCPUs (AMD EPYC, Intel Xeon).", "r²SCAN relaxation, 128 runs (164 atoms): 142 to 1,430 s each on 16 vCPUs (AMD EPYC, Intel Xeon).", "HSE06 single point, 4 runs (164 atoms): 454 to 847 s each on 16 vCPUs (AMD EPYC, Intel Xeon)."]}